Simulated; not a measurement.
{"formula": "Rb2CeY2S6", "space_group": "C2/m", "property": "electric field gradients and quadrupole couplings", "method": {"name": "r²SCAN+rVV10", "program": "dft", "known_error": "In our tests on 74 crystals, 83 quadrupole couplings of various elements lay typically 10% from the measured ones, and within 25% four times in five, though small ones can be far off."}, "notes": ["The gradients are for atoms at rest. Vzz is the tensor's principal value of largest size. A coupling is the size of eQVzz/h, for the isotope's tabulated quadrupole moment Q (Stone, IAEA, INDC(NDS)-0833, 2021). A site's number counts its element's sites in the structure's order.", "Spin–orbit coupling is left out, which can move the gradients at and beside Ce. In our tests it moved some heavy elements' by next to nothing, and Bi's in Bi₂Se₃ by over half.", "The remaining notes are on the crystal's structure and ground state.", "r²SCAN leaves the 4f electron of trivalent Ce at the Fermi level, which can make an insulator a metal. A partly filled 4f shell has several states in r²SCAN, and a calculation can end in one that is up to 0.1 eV per atom above the lowest.", "The gap in r²SCAN+rVV10 is typically 20 to 30% too narrow, by our tests."], "caution": "The crystal's structure or ground state is in some doubt; see the notes after the results.", "values": {"sites": {"Rb": {"Vzz_1e21_V_per_m2": -5.41, "asymmetry": 0.04, "Vzz_axis": "at 44° to its shortest bond (to S)", "isotope": "87Rb", "quadrupole_coupling_size_MHz": 17.5, "highest_NQR_line_MHz": 8.74}, "Ce": {"Vzz_1e21_V_per_m2": 7.19, "asymmetry": 0.07}, "Y": {"Vzz_1e21_V_per_m2": 2.55, "asymmetry": 0.11}, "S1": {"Vzz_1e21_V_per_m2": -0.43, "asymmetry": 0.02, "isotope": "33S", "quadrupole_coupling_size_MHz": 0.723, "highest_NQR_line_MHz": 0.361}, "S2": {"Vzz_1e21_V_per_m2": -0.42, "asymmetry": 0.43, "isotope": "33S", "quadrupole_coupling_size_MHz": 0.701, "highest_NQR_line_MHz": 0.361}}}, "structure": {"cell": {"a": 6.962, "b": 12.065, "c": 8.08, "beta": 106.86}, "sites": [["Rb", "4g", 0, 0.1679, 0], ["Ce", "2c", 0, 0, 0.5], ["Y", "4h", 0, 0.3338, 0.5], ["S", "4i", 0.2665, 0, 0.3107], ["S", "8j", 0.2286, 0.1664, 0.6891]], "relaxed_in": "r²SCAN+rVV10", "starting_structure": "a calculated one from the Alexandria database"}, "ground_state": {"method": "r²SCAN+rVV10", "program": "dft", "energy_above_hull_meV_per_atom": 29, "magnetic_order": "none"}, "notes_on_the_results": {"notes": ["The remaining notes are on the crystal's structure and ground state.", "Its Ce comes out tetravalent, with no moment, which is doubtful in a compound without N, O, F or Cl: in our tests Ce was trivalent in all 30 such compounds that had a gap and a measured structure, though most of their formulas ask for that. So the real crystal, if it exists, may have moments on Ce, and then a narrower gap or none, whatever the method's usual error."]}, "run_times": {"this_property": ["r²SCAN+rVV10 single point with electric field gradients (11 atoms, 108 k-points): 20 s on 16 vCPUs (Intel Xeon)."]}}